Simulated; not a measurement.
{"formula": "C12H8Cl2N2Pb", "space_group": "C2/c", "property": "band gap", "method": {"name": "HSE06, without phonons or spin–orbit coupling, but for the values that name the coupling", "program": "dft", "known_error": "In our tests on 150 semiconductors to which it gave 1 to 4 eV, HSE06 missed the measured gap by 0.3 eV on average, and was up to about 1 eV too narrow in ionic ones."}, "notes": ["The change that spin–orbit coupling makes to the gap is from HSE06 made self-consistent with it.", "In our tests on five halides of Tl or Pb, HSE06's gap with the coupling was 0.4 to 1.0 eV narrower than the measured one.", "Coordinates of k are in the reciprocal axes of the conventional cell."], "structure": {"cell": {"a": 15.591, "b": 10.128, "c": 8.1, "beta": 103.99}, "sites": [["N", "8f", 0.0718, 0.245, 0.3884], ["H", "8f", 0.0676, 0.2061, 0.8685], ["H", "8f", 0.1652, 0.341, 0.5698], ["H", "8f", 0.1838, 0.0828, 0.0695], ["H", "8f", 0.2427, 0.1344, 0.6938], ["Pb", "4e", 0, 0.4532, 0.25], ["C", "8f", 0.037, 0.1145, 0.8145], ["C", "8f", 0.0382, 0.1285, 0.3205], ["C", "8f", 0.0763, 0.0064, 0.3851], ["C", "8f", 0.1421, 0.2448, 0.5187], ["C", "8f", 0.1524, 0.0095, 0.52], ["C", "8f", 0.1851, 0.1289, 0.5878], ["Cl", "8f", 0.1253, 0.4118, 0.048]], "relaxed_in": "r²SCAN+rVV10", "starting_structure": "a measured one from the Crystallography Open Database"}, "values": {"band_gap_eV": 3.21, "gap_type": "direct", "valence_top_at": "zone-boundary point k = (1, 0, 0)", "conduction_bottom_at": "zone-boundary point k = (1, 0, 0)", "least_direct_gap_eV": 3.21, "band_gap_with_spin_orbit_eV": 3.17, "least_direct_gap_with_spin_orbit_eV": 3.17}, "ground_state": {"method": "r²SCAN+rVV10", "program": "dft", "energy_above_hull_meV_per_atom": 183, "band_gap_eV": 2.44, "band_gap_with_spin_orbit_eV": 2.4, "magnetic_order": "none"}, "run_times": {"this_property": ["HSE06 single point with band energies (50 atoms, 18 k-points, bands at 4 k-points): 36 s on 32 vCPUs (AMD EPYC).", "HSE06 single point with band energies (50 atoms, 9 k-points, bands at 1 k-point): 29 s on 16 vCPUs (AMD EPYC).", "HSE06+SOC single point with band energies (50 atoms, 9 k-points, bands at 1 k-point): 2.4 min on 32 vCPUs (AMD EPYC).", "Together these used 1.7 vCPU-hours."]}}